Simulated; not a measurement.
{"film": "amorphous ZnSnO₃", "gas": "H₂", "bond": "Sn–O", "reaction": "Sn–O + H₂ → Sn–H + H–O", "method": "Plane-wave PAW DFT in VASP 6.6.1, at Γ, in fixed periodic cells with one molecule and no spin. The learned potential PET-MAD, with D3(BJ), proposed paths from each bond's roomiest sides, chose the bonds that DFT repeats, and chose the optimiser's steps. r²SCAN+rVV10 converged every minimum and saddle on its own forces at 400 eV, and relaxed down both sides of each saddle. Vibrations, and the energies that an outcome or a doubt quotes, are also at those settings. The other energies are single points at those structures, at 600 eV and with harder PAW datasets for most non-metals, in r²SCAN+rVV10, r²SCAN, rev-vdW-DF2 and PBE0-D3(BJ), of which the last three may prefer other structures. The top and the products were also tried as a triplet and with opposed spins, in r²SCAN+rVV10.", "cells": "The film is modelled by 6 periodic cells, with no surface, which were chosen from 8 for a low energy and a wide gap. First the learned potential PET-MAD-S 1.6 quenched them from the melt at a median of about 60 K/ps, with springs to keep hot anions from pairing. r²SCAN, in an earlier build of our DFT code, then aged each by keeping whichever of over 100 local disturbances lowered it, and r²SCAN+rVV10 relaxed it to zero stress. This record uses 2 of them, with their atoms relaxed again in VASP.", "atoms_in_a_cell": {"O": 63, "Sn": 21, "Zn": 21}, "check_against_measurements": "These reactions missed our check against the literature, which is thin, and covers only H₂O and H₂ at Si–O, Ge–O, Si–Si and Si–N. With zero-point energies, r²SCAN+rVV10's lowest energies of reaction were 0.5 to 1.6 eV under four measured enthalpies, in silica, a sodium silicate and amorphous silicon, with one sign right. That mean error of 1.1 eV, or 530% of their size, misses both our first mark of 35% and the looser 0.3 eV that replaced it. Looking afterwards, we found each measured value between our lowest and typical ones, so these quickly made cells' most strained bonds are probably weaker than those that such measurements see. Only two of three measured orders were right, as H₂ came out harder to free from silicon than from its nitride. Two barriers met their mark of 25% on average, which says little: H₂'s release from silicon was 36% too high, and SiO₂'s typical barrier for H₂O matched a value that a model only extrapolates from the growth of cracks.", "known_errors": "In 14 such reactions of small molecules, all four functionals put the top too low against CCSD(T), by 0.16 to 0.23 eV on average (12 to 18%). So their agreement doesn't bound the error, and a rate may be 10³ to 10⁴ times too high at 25 °C, though tunnelling would raise the true one. Their energies of reaction were 0.03 to 0.05 eV off (4 to 8%). At 26 bonds in films, none of them a sulphide or selenide, our second DFT code agreed in r²SCAN+rVV10 to about 0.01 eV (1 to 2%). So did a 2×2×2 mesh, but for In₂O₃ and silicon's Si–Si, where it was 0.05 to 0.08 eV higher (3 to 13%). The search can miss the molecule's lowest pose near a bond, which leaves a barrier too low. The rest is by the learned potential. In a cell twice as wide, tops moved by 0.05 eV on average (3%) and products by 0.08 eV (13%), mostly down. The choice of random bonds leaves a typical value unsure by about 0.2 eV (11% of a top, and 27% of an energy of reaction), and a lowest value depends on these cells' few most strained bonds. The search is less sure in a film with a metal. In three of six such cases, twice the effort found a top or products 0.3 to 0.4 eV lower (about half the lowest values' mean size). It moved medians by up to 0.4 eV (45% of their mean size) for H₂O, and by up to 1.9 eV (160%) for HBr in Al₂O₃, so a large molecule's typical values in a dense film mean little.", "definitions": "The molecule H–Y splits across one of the film's bonds M–X, to give M–Y and X–H. Here M is Sn, X is O, and Y is the molecule's other H. At a metal, Y usually ends among several cations, of which M is only one and needn't be the nearest, so a film's different bonds can give much the same products. H₂ might instead reduce the cations, with both H on O, which wasn't searched, and may end far lower. Energies over the free gas include the strain of making room in a cell of fixed volume, which a surface would spare, and which can outweigh the bonds' own energies in a dense film or for a large molecule. The molecule reacts alone, inside the film. A second molecule, a surface, a charge or a radical can lower the barrier greatly. Other reactions, as where H goes to an atom that isn't bonded to M, weren't searched, and may be easier or end lower. These products too may lie lower once they have moved further apart. The top is the path's highest saddle, and the barrier counts from the lowest minimum found before it, which is usually the intact molecule near the bond or bound to M. Its way through the film to that minimum isn't included, and may be the slower step. The potential also proposed other forms of the molecule and of the products near the path's two ends, and the ways between those and the path weren't followed. The energy of reaction is that of the products' lowest form found. Where the film relaxed lower once the gas was taken away, energies count from that. Rates are for one bond, by harmonic transition-state theory, with no tunnelling or back reaction. Only the molecule, M, X and X's own H vibrate, none more softly than 60 cm⁻¹. A prefactor goes with the barrier as given, and so holds the zero-point term. The rate at 1 bar is the rate once there times the chance that a molecule is there, in equilibrium with an ideal gas, and free energies have each gas at 1 bar. The film needn't last at these temperatures.", "search": "The cells have 237 such bonds. The potential searched 16 at random, and 16 more whose tops or products were their cell's lowest in a quicker look at the rest. At the random ones it found products that didn't last at 6, a saddle at 5, the molecule splitting at another bond first at 2, no path at 2 and the molecule falling apart once it was put there at 1. Those counts aren't DFT's.", "summary_eV": {"the lowest top over the free gas": {"r²SCAN+rVV10": 1.11, "r²SCAN": 1.27, "rev-vdW-DF2": 1.04, "PBE0-D3(BJ)": 1.24, "note": "Of the 6 bonds studied, the molecule falls apart from a start with the bond already open at 2. The lowest start from which it falls apart lies about 1.4 eV over the free gas, in r²SCAN+rVV10. M and X stay bonded. It isn't known whether the film goes back to what it was once the gas is taken away. The path's stretches weren't all joined by saddles' own descents, so it may have a further hump."}, "the barrier at the bond with the lowest top": {"r²SCAN+rVV10": 0.44, "r²SCAN": 0.46, "rev-vdW-DF2": 0.33, "PBE0-D3(BJ)": 0.57, "note": "Of the 6 bonds studied, the molecule falls apart from a start with the bond already open at 2. M and X stay bonded. It isn't known whether the film goes back to what it was once the gas is taken away. The path's stretches weren't all joined by saddles' own descents, so it may have a further hump."}, "the lowest energy of reaction": {"r²SCAN+rVV10": 0.04, "r²SCAN": 0.17, "rev-vdW-DF2": 0.14, "PBE0-D3(BJ)": 0.03, "note": "H₂ might instead reduce the cations, with both H on O, which wasn't searched, and may end far lower. M and X stay bonded."}, "a typical top over the free gas": {"r²SCAN+rVV10": 1.81, "r²SCAN": 1.95, "rev-vdW-DF2": 1.81, "PBE0-D3(BJ)": 1.84, "note": "It's over 2 bonds. The potential found a path of this reaction's own at only 6 of 16 random bonds. Of the 3 typical bonds studied, the molecule falls apart from a start with the bond already open at 1. M and X stay bonded at 1 of them."}, "a typical barrier": {"note": "None is given at a metal, where it would mostly measure dragging a bound molecule from another cation to a crowded bond."}, "a typical energy of reaction": {"r²SCAN+rVV10": 1.29, "r²SCAN": 1.43, "rev-vdW-DF2": 1.3, "PBE0-D3(BJ)": 1.22, "note": "It's over 3 bonds. The potential found a path of this reaction's own at only 6 of 16 random bonds. M and X stay bonded at 1 of them."}}, "methods_agree_on": {"the sign of the lowest energy of reaction": true, "the sign of a typical energy of reaction": true, "the order of the bonds' tops": true, "the order of their energies of reaction": true}, "bonds": [{"cell": 1, "atoms_M_and_X": [64, 44], "chosen_for": "a low top", "outcome": "The path has one saddle. The barrier counts from another minimum of the molecule's, which lies 0.00 eV under the path's start. M and X stay bonded in the products.", "over_the_free_gas_and_the_bare_film_eV": {"before the top": {"r²SCAN+rVV10": 0.66, "r²SCAN": 0.8, "rev-vdW-DF2": 0.71, "PBE0-D3(BJ)": 0.67}, "top": {"r²SCAN+rVV10": 1.11, "r²SCAN": 1.27, "rev-vdW-DF2": 1.04, "PBE0-D3(BJ)": 1.24}, "products": {"r²SCAN+rVV10": 0.38, "r²SCAN": 0.53, "rev-vdW-DF2": 0.37, "PBE0-D3(BJ)": 0.36}}, "barrier_eV": {"r²SCAN+rVV10": 0.44, "r²SCAN": 0.46, "rev-vdW-DF2": 0.33, "PBE0-D3(BJ)": 0.57}, "r²SCAN+rVV10": {"zero-point_energies_to_add_eV": {"before the top": 0.18, "top": 0.07, "products": 0.22}, "top's_imaginary_wavenumber_with_the_rest_of_the_film_held_per_cm": 582, "bare_film": {"M's_neighbours_Å": "O 1.96, O 1.99, O 2.01, O 2.04, O 2.08", "X's_neighbours_Å": "Zn 1.91, Zn 1.93, Sn 1.96", "angles_at_X_from_M_degrees": [104, 124], "distances_Å": {"M–X": 1.96}, "Bader_charges": {"M": 2.47, "X": -1.24}, "gap_at_Γ_eV": {"r²SCAN+rVV10": 1.24, "PBE0-D3(BJ)": 3.16}}, "before the top": {"distances_Å": {"M–X": 1.97, "M–Y": 2.78, "Y–H": 0.75, "X–H": 1.89}, "Bader_charges": {"M": 2.48, "X": -1.23, "Y": -0.09, "H": 0.07}, "Y's_neighbours_Å": "H 0.75", "gap_at_Γ_eV": {"r²SCAN+rVV10": 1.31, "PBE0-D3(BJ)": 3.23}}, "top": {"distances_Å": {"M–X": 2.05, "M–Y": 2.56, "Y–H": 1.06, "X–H": 1.15}, "Bader_charges": {"M": 2.47, "X": -1.2, "Y": -0.37, "H": 0.44}, "gap_at_Γ_eV": {"r²SCAN+rVV10": 1.12, "PBE0-D3(BJ)": 2.54}}, "products": {"distances_Å": {"M–X": 2.19, "M–Y": 1.79, "Y–H": 2.28, "X–H": 1.01}, "Bader_charges": {"M": 2.34, "X": -1.29, "Y": -0.37, "H": 0.65}, "Y's_neighbours_Å": "Sn 1.79", "gap_at_Γ_eV": {"r²SCAN+rVV10": 1.42, "PBE0-D3(BJ)": 3.27}}, "atoms_about_M_at_the_top_Å": "Sn(M) 0.00 0.00 0.00; O 1.26 1.50 0.35; O 1.28 -1.47 -0.50; O -1.00 -0.78 -1.56; O(X) -0.25 -1.01 1.77; O -1.44 1.51 0.12; H(H) -1.35 -1.13 1.46; H(Y) -2.15 -1.16 0.76; Zn 0.29 -2.87 1.56; O 0.14 1.38 3.17; Sn -3.04 -0.67 -1.86; Zn -0.01 -0.58 3.72; Sn -3.27 1.58 1.20; O -2.62 0.56 2.80; O -3.97 0.56 -0.37; Zn -2.78 -2.93 0.78; O -3.55 -2.34 -0.89; O -1.36 -3.88 1.59; O -1.85 -1.89 3.99; O -4.09 -1.92 1.86", "rates": {"25 °C": {"log10_prefactor_per_s": 14.5, "log10_rate_once_there_per_s": 7.1, "log10_rate_at_1_bar_per_s": -12.4, "its_range_over_the_methods": [-15.1, -11.2], "free_energy_of_reaction_eV": 0.9}, "400 °C": {"log10_prefactor_per_s": 13.6, "log10_rate_once_there_per_s": 10.3, "log10_rate_at_1_bar_per_s": -1.9, "its_range_over_the_methods": [-3.0, -1.3], "free_energy_of_reaction_eV": 1.4}, "900 °C": {"log10_prefactor_per_s": 13.3, "log10_rate_once_there_per_s": 11.4, "log10_rate_at_1_bar_per_s": 1.8, "its_range_over_the_methods": [1.1, 2.1], "free_energy_of_reaction_eV": 2.07}}}, "doubts": ["It isn't known whether the film goes back to what it was once the gas is taken away.", "Some of these results are doubtful; see the notes after them."], "notes_on_the_results": {"doubts": ["The path's stretches weren't all joined by saddles' own descents, so it may have a further hump."]}}, {"cell": 1, "atoms_M_and_X": [68, 3], "chosen_for": "being typical", "outcome": "With the bond already open, the molecule falls apart. It was let go from a structure that the potential had relaxed with the molecule held together, which is no minimum, and which r²SCAN+rVV10 at 400 eV puts about 1.9 eV over the free gas. The products' lowest form is 0.07 eV under the path's own end.", "over_the_free_gas_and_the_bare_film_eV": {"products": {"r²SCAN+rVV10": 1.22, "r²SCAN": 1.36, "rev-vdW-DF2": 1.23, "PBE0-D3(BJ)": 1.14}}, "r²SCAN+rVV10": {"zero-point_energies_to_add_eV": {"products": 0.27}, "bare_film": {"M's_neighbours_Å": "O 2.03, O 2.04, O 2.05, O 2.13, O 2.14, O 2.18", "X's_neighbours_Å": "Zn 1.97, Sn 2.08, Sn 2.18", "angles_at_X_from_M_degrees": [96, 118], "distances_Å": {"M–X": 2.18}, "Bader_charges": {"M": 2.52, "X": -1.29}, "gap_at_Γ_eV": {"r²SCAN+rVV10": 1.24, "PBE0-D3(BJ)": 3.16}}, "products": {"distances_Å": {"M–X": 3.41, "M–Y": 1.66, "Y–H": 2.92, "X–H": 0.99}, "Bader_charges": {"M": 2.29, "X": -1.31, "Y": -0.29, "H": 0.63}, "Y's_neighbours_Å": "Sn 1.66", "gap_at_Γ_eV": {"r²SCAN+rVV10": 1.36, "PBE0-D3(BJ)": 3.04}}, "atoms_about_M_in_the_products_Å": "Sn(M) 0.00 0.00 0.00; H(Y) -0.79 1.46 0.06; O 1.21 -1.53 -0.56; O 1.28 0.53 1.54; O -1.66 -0.82 0.94; O -0.95 -0.49 -1.79; O 1.50 1.27 -1.18; O -1.78 1.91 1.94; Zn 0.40 2.51 -2.15; O(X) -1.26 3.01 -1.00; O 0.65 3.34 1.34; O -3.65 1.00 -0.47; Sn -1.35 3.65 1.01; H(H) -1.32 3.84 -1.53; O -2.69 1.79 -2.91; Sn -3.57 2.89 -1.45; O -3.36 3.78 0.41; O 0.67 4.46 -2.43; O -0.73 5.37 0.12; Sn -1.98 3.15 -4.32; O -2.41 4.50 -2.66; Zn -1.85 6.12 -1.46", "rates": {"25 °C": {"free_energy_of_reaction_eV": 1.79}, "400 °C": {"free_energy_of_reaction_eV": 2.29}, "900 °C": {"free_energy_of_reaction_eV": 2.97}}}}, {"cell": 1, "atoms_M_and_X": [70, 16], "chosen_for": "being typical", "outcome": "The path has one saddle.", "over_the_free_gas_and_the_bare_film_eV": {"before the top": {"r²SCAN+rVV10": 0.79, "r²SCAN": 0.92, "rev-vdW-DF2": 0.85, "PBE0-D3(BJ)": 0.79}, "top": {"r²SCAN+rVV10": 2.12, "r²SCAN": 2.27, "rev-vdW-DF2": 2.04, "PBE0-D3(BJ)": 2.18}, "products": {"r²SCAN+rVV10": 1.69, "r²SCAN": 1.83, "rev-vdW-DF2": 1.63, "PBE0-D3(BJ)": 1.64}}, "barrier_eV": {"r²SCAN+rVV10": 1.34, "r²SCAN": 1.35, "rev-vdW-DF2": 1.19, "PBE0-D3(BJ)": 1.39}, "r²SCAN+rVV10": {"zero-point_energies_to_add_eV": {"before the top": 0.19, "top": 0.11, "products": 0.24}, "top's_imaginary_wavenumber_with_the_rest_of_the_film_held_per_cm": 602, "bare_film": {"M's_neighbours_Å": "O 2.04, O 2.06, O 2.07, O 2.09, O 2.12, O 2.14", "X's_neighbours_Å": "Sn 2.07, Sn 2.09, Zn 2.11", "angles_at_X_from_M_degrees": [98, 108], "distances_Å": {"M–X": 2.09}, "Bader_charges": {"M": 2.55, "X": -1.29}, "gap_at_Γ_eV": {"r²SCAN+rVV10": 1.24, "PBE0-D3(BJ)": 3.16}}, "before the top": {"distances_Å": {"M–X": 2.1, "M–Y": 3.35, "Y–H": 0.75, "X–H": 1.99}, "Bader_charges": {"M": 2.55, "X": -1.29, "Y": 0.01, "H": -0.03}, "Y's_neighbours_Å": "H 0.75", "gap_at_Γ_eV": {"r²SCAN+rVV10": 1.26, "PBE0-D3(BJ)": 3.17}}, "top": {"distances_Å": {"M–X": 2.73, "M–Y": 2.12, "Y–H": 0.87, "X–H": 1.31}, "Bader_charges": {"M": 2.48, "X": -1.27, "Y": -0.27, "H": 0.3}, "other_bonds_changed": {"made": {"O–Zn": 1}, "parted": {"O(X)–Zn": 1}}, "gap_at_Γ_eV": {"r²SCAN+rVV10": 1.32, "PBE0-D3(BJ)": 3.03}}, "products": {"distances_Å": {"M–X": 3.0, "M–Y": 1.71, "Y–H": 1.19, "X–H": 0.99}, "Bader_charges": {"M": 2.3, "X": -1.31, "Y": -0.3, "H": 0.58}, "Y's_neighbours_Å": "Sn 1.71", "other_bonds_changed": {"made": {"O–Zn": 1}}, "gap_at_Γ_eV": {"r²SCAN+rVV10": 1.32, "PBE0-D3(BJ)": 3.18}}, "atoms_about_M_at_the_top_Å": "Sn(M) 0.00 0.00 0.00; O -0.57 0.49 -1.84; O -0.78 -1.88 -0.12; O 1.16 1.61 0.64; O 1.88 -0.69 -0.62; H(Y) -0.51 0.14 2.05; O -1.58 1.28 0.70; H(H) 0.13 -0.43 2.14; O(X) 1.08 -1.32 2.13; Sn -0.33 2.81 1.42; Zn -2.76 0.28 1.85; Sn 2.77 -1.59 1.01; O -2.08 -1.58 2.45; O 0.42 1.87 3.24; Zn 2.07 0.72 3.43; O 3.53 -0.12 2.28; O 0.49 -3.90 2.36; Sn 1.25 -2.61 3.78; O -2.90 0.51 3.82; O 3.11 -2.82 2.80; O 2.13 -0.92 4.65", "rates": {"25 °C": {"log10_prefactor_per_s": 14.0, "log10_rate_once_there_per_s": -8.6, "log10_rate_at_1_bar_per_s": -30.1, "its_range_over_the_methods": [-32.6, -28.7], "free_energy_of_reaction_eV": 2.23}, "400 °C": {"log10_prefactor_per_s": 13.4, "log10_rate_once_there_per_s": 3.4, "log10_rate_at_1_bar_per_s": -9.7, "its_range_over_the_methods": [-10.8, -9.1], "free_energy_of_reaction_eV": 2.72}, "900 °C": {"log10_prefactor_per_s": 13.2, "log10_rate_once_there_per_s": 7.4, "log10_rate_at_1_bar_per_s": -2.7, "its_range_over_the_methods": [-3.4, -2.4], "free_energy_of_reaction_eV": 3.39}}}}, {"cell": 2, "atoms_M_and_X": [66, 27], "chosen_for": "being typical", "outcome": "The path has one saddle. M and X stay bonded in the products.", "over_the_free_gas_and_the_bare_film_eV": {"before the top": {"r²SCAN+rVV10": 0.36, "r²SCAN": 0.49, "rev-vdW-DF2": 0.51, "PBE0-D3(BJ)": 0.31}, "top": {"r²SCAN+rVV10": 1.49, "r²SCAN": 1.63, "rev-vdW-DF2": 1.58, "PBE0-D3(BJ)": 1.49}, "products": {"r²SCAN+rVV10": 0.98, "r²SCAN": 1.11, "rev-vdW-DF2": 1.04, "PBE0-D3(BJ)": 0.9}}, "barrier_eV": {"r²SCAN+rVV10": 1.13, "r²SCAN": 1.13, "rev-vdW-DF2": 1.07, "PBE0-D3(BJ)": 1.19}, "r²SCAN+rVV10": {"zero-point_energies_to_add_eV": {"before the top": 0.15, "top": 0.08, "products": 0.23}, "top's_imaginary_wavenumber_with_the_rest_of_the_film_held_per_cm": 845, "bare_film": {"M's_neighbours_Å": "O 1.97, O 2.00, O 2.05, O 2.07, O 2.07", "X's_neighbours_Å": "Sn 2.00, Zn 2.01, Sn 2.07", "angles_at_X_from_M_degrees": [126, 132], "distances_Å": {"M–X": 2.0}, "Bader_charges": {"M": 2.49, "X": -1.28}, "gap_at_Γ_eV": {"r²SCAN+rVV10": 1.22, "PBE0-D3(BJ)": 3.13}}, "before the top": {"distances_Å": {"M–X": 2.0, "M–Y": 2.78, "Y–H": 0.75, "X–H": 2.31}, "Bader_charges": {"M": 2.5, "X": -1.28, "Y": 0.0, "H": -0.03}, "Y's_neighbours_Å": "H 0.75", "gap_at_Γ_eV": {"r²SCAN+rVV10": 1.31, "PBE0-D3(BJ)": 3.22}}, "top": {"distances_Å": {"M–X": 2.11, "M–Y": 2.31, "Y–H": 1.12, "X–H": 1.13}, "Bader_charges": {"M": 2.47, "X": -1.25, "Y": -0.39, "H": 0.46}, "gap_at_Γ_eV": {"r²SCAN+rVV10": 1.36, "PBE0-D3(BJ)": 2.84}}, "products": {"distances_Å": {"M–X": 2.19, "M–Y": 1.79, "Y–H": 2.1, "X–H": 1.01}, "Bader_charges": {"M": 2.34, "X": -1.31, "Y": -0.35, "H": 0.64}, "Y's_neighbours_Å": "Sn 1.79", "gap_at_Γ_eV": {"r²SCAN+rVV10": 1.46, "PBE0-D3(BJ)": 3.05}}, "atoms_about_M_at_the_top_Å": "Sn(M) 0.00 0.00 0.00; O 0.91 0.43 -1.69; O -1.41 1.46 -0.34; O -1.60 -1.24 0.38; O 0.77 1.60 1.06; O(X) 1.32 -1.39 0.87; H(H) 0.63 -1.21 1.74; H(Y) -0.14 -0.56 2.24; O -1.92 1.45 2.19; Zn -1.36 -2.03 2.25; O 2.35 -2.12 -1.85; Sn 2.13 -3.13 -0.07; Zn 2.95 -1.24 2.29; O 0.26 -2.65 3.43; O -2.57 -1.04 3.38; O 3.85 -2.21 0.61; O 1.92 -4.11 1.60; O -0.25 0.20 4.94", "rates": {"25 °C": {"log10_prefactor_per_s": 13.8, "log10_rate_once_there_per_s": -5.3, "log10_rate_at_1_bar_per_s": -19.1, "its_range_over_the_methods": [-21.3, -19.1], "free_energy_of_reaction_eV": 1.51}, "400 °C": {"log10_prefactor_per_s": 13.1, "log10_rate_once_there_per_s": 4.6, "log10_rate_at_1_bar_per_s": -4.8, "its_range_over_the_methods": [-5.8, -4.8], "free_energy_of_reaction_eV": 2.01}, "900 °C": {"log10_prefactor_per_s": 12.8, "log10_rate_once_there_per_s": 7.9, "log10_rate_at_1_bar_per_s": 0.1, "its_range_over_the_methods": [-0.5, 0.1], "free_energy_of_reaction_eV": 2.69}}}}, {"cell": 2, "atoms_M_and_X": [68, 14], "chosen_for": "low products", "outcome": "The path has one saddle. The products' lowest form is 0.41 eV under the path's own end. M and X stay bonded in the products.", "over_the_free_gas_and_the_bare_film_eV": {"before the top": {"r²SCAN+rVV10": 0.6, "r²SCAN": 0.74, "rev-vdW-DF2": 0.69, "PBE0-D3(BJ)": 0.57}, "top": {"r²SCAN+rVV10": 1.53, "r²SCAN": 1.66, "rev-vdW-DF2": 1.64, "PBE0-D3(BJ)": 1.5}, "products": {"r²SCAN+rVV10": 0.04, "r²SCAN": 0.17, "rev-vdW-DF2": 0.14, "PBE0-D3(BJ)": 0.03}}, "barrier_eV": {"r²SCAN+rVV10": 0.93, "r²SCAN": 0.92, "rev-vdW-DF2": 0.95, "PBE0-D3(BJ)": 0.94}, "r²SCAN+rVV10": {"zero-point_energies_to_add_eV": {"before the top": 0.17, "top": 0.16, "products": 0.24}, "top's_imaginary_wavenumber_with_the_rest_of_the_film_held_per_cm": 129, "bare_film": {"M's_neighbours_Å": "O 1.96, O 1.97, O 2.03, O 2.03, O 2.25", "X's_neighbours_Å": "Sn 1.96, Zn 1.97, Zn 2.06", "angles_at_X_from_M_degrees": [110, 112], "distances_Å": {"M–X": 1.96}, "Bader_charges": {"M": 2.46, "X": -1.24}, "gap_at_Γ_eV": {"r²SCAN+rVV10": 1.22, "PBE0-D3(BJ)": 3.13}}, "before the top": {"distances_Å": {"M–X": 1.97, "M–Y": 2.94, "Y–H": 0.74, "X–H": 2.49}, "Bader_charges": {"M": 2.45, "X": -1.24, "Y": 0.03, "H": -0.05}, "Y's_neighbours_Å": "H 0.74", "gap_at_Γ_eV": {"r²SCAN+rVV10": 1.28, "PBE0-D3(BJ)": 3.19}}, "top": {"distances_Å": {"M–X": 2.0, "M–Y": 2.39, "Y–H": 0.78, "X–H": 1.83}, "Bader_charges": {"M": 2.48, "X": -1.27, "Y": -0.06, "H": 0.06}, "other_bonds_changed": {"made": {"O(X)–Sn": 1}, "parted": {"O(X)–Zn": 1}}, "gap_at_Γ_eV": {"r²SCAN+rVV10": 1.3, "PBE0-D3(BJ)": 3.2}}, "products": {"distances_Å": {"M–X": 2.08, "M–Y": 1.8, "Y–H": 3.25, "X–H": 0.99}, "Bader_charges": {"M": 2.4, "X": -1.28, "Y": -0.39, "H": 0.62}, "Y's_neighbours_Å": "Zn 1.63, Sn 1.80", "other_bonds_changed": {"made": {"Zn–H(Y)": 1}, "parted": {"O(X)–Zn": 1}}, "gap_at_Γ_eV": {"r²SCAN+rVV10": 1.41, "PBE0-D3(BJ)": 3.31}}, "atoms_about_M_at_the_top_Å": "Sn(M) 0.00 0.00 0.00; O 0.90 1.70 0.38; O(X) -1.93 -0.39 0.35; O 0.55 -0.78 1.78; O 1.36 -1.20 -1.02; O -0.39 1.11 -1.82; H(H) -1.23 -1.88 -0.43; H(Y) -0.59 -2.18 -0.76; Zn -3.20 1.00 -0.32; Zn 1.10 -1.79 -2.87; Zn -1.94 -2.35 -2.19; O -1.66 -2.79 2.15; Sn -3.20 -1.41 1.93; O 1.30 -4.05 -0.22; O -0.37 -3.17 -2.93; O -4.35 0.12 1.25; O -1.72 -4.15 -0.66; O -3.81 -2.86 0.66; Sn -0.08 -4.75 -1.68", "rates": {"25 °C": {"log10_prefactor_per_s": 12.9, "log10_rate_once_there_per_s": -2.8, "log10_rate_at_1_bar_per_s": -21.0, "its_range_over_the_methods": [-23.1, -20.5], "free_energy_of_reaction_eV": 0.58}, "400 °C": {"log10_prefactor_per_s": 12.8, "log10_rate_once_there_per_s": 5.9, "log10_rate_at_1_bar_per_s": -5.6, "its_range_over_the_methods": [-6.5, -5.4], "free_energy_of_reaction_eV": 1.07}, "900 °C": {"log10_prefactor_per_s": 12.8, "log10_rate_once_there_per_s": 8.8, "log10_rate_at_1_bar_per_s": -0.3, "its_range_over_the_methods": [-0.9, -0.2], "free_energy_of_reaction_eV": 1.72}}}}, {"cell": 2, "atoms_M_and_X": [70, 55], "chosen_for": "being typical", "no_result": "r²SCAN+rVV10 gave no result here. The search hadn't ended after 49 DFT calculations."}, {"cell": 2, "atoms_M_and_X": [76, 43], "chosen_for": "a low top", "outcome": "With the bond already open, the molecule falls apart. It was let go from a structure that the potential had relaxed with the molecule held together, which is no minimum, and which r²SCAN+rVV10 at 400 eV puts about 1.4 eV over the free gas. The products' lowest form is 0.14 eV under the path's own end.", "over_the_free_gas_and_the_bare_film_eV": {"products": {"r²SCAN+rVV10": 0.33, "r²SCAN": 0.46, "rev-vdW-DF2": 0.4, "PBE0-D3(BJ)": 0.29}}, "r²SCAN+rVV10": {"zero-point_energies_to_add_eV": {"products": 0.25}, "bare_film": {"M's_neighbours_Å": "O 1.95, O 2.02, O 2.09, O 2.11, O 2.12, O 2.14", "X's_neighbours_Å": "Zn 2.02, Sn 2.03, Sn 2.11", "angles_at_X_from_M_degrees": [116, 133], "distances_Å": {"M–X": 2.11}, "Bader_charges": {"M": 2.56, "X": -1.29}, "gap_at_Γ_eV": {"r²SCAN+rVV10": 1.22, "PBE0-D3(BJ)": 3.13}}, "products": {"distances_Å": {"M–X": 3.13, "M–Y": 1.83, "Y–H": 3.22, "X–H": 0.99}, "Bader_charges": {"M": 2.4, "X": -1.29, "Y": -0.39, "H": 0.62}, "Y's_neighbours_Å": "Zn 1.74, Sn 1.83", "other_bonds_changed": {"made": {"Zn–H(Y)": 1}, "parted": {"O–Zn": 1}}, "gap_at_Γ_eV": {"r²SCAN+rVV10": 1.27, "PBE0-D3(BJ)": 2.92}}, "atoms_about_M_in_the_products_Å": "Sn(M) 0.00 0.00 0.00; H(Y) -0.25 -0.40 -1.77; O 1.65 0.95 -0.53; O 0.18 0.30 1.97; O -1.38 1.40 -0.65; O -1.35 -1.62 0.13; O 1.49 -1.53 0.60; Zn -1.49 0.56 -2.53; Zn 2.95 -0.44 -0.76; O(X) 1.46 -1.80 -2.10; H(H) 2.30 -2.34 -2.12; O -3.11 -0.60 -2.53; Zn 0.45 -3.59 -1.87; O -1.26 -3.01 -2.59; O -0.70 -0.20 -4.18; Sn 1.16 -0.90 -3.99; O 4.33 -0.22 -2.19; O 3.63 -3.35 -1.48; O 3.04 -1.80 -4.19; Zn 4.52 -2.05 -2.77; O 1.62 -4.61 -3.11", "rates": {"25 °C": {"free_energy_of_reaction_eV": 0.89}, "400 °C": {"free_energy_of_reaction_eV": 1.4}, "900 °C": {"free_energy_of_reaction_eV": 2.09}}}, "doubts": ["Some of these results are doubtful; see the notes after them."], "notes_on_the_results": {"doubts": ["With the gas taken from the path's start, the film relaxes to a form 0.13 eV over its first, so energies over the bare film may be too high by as much."]}}], "run_times": ["a relaxation of the film alone, in VASP, with no result: 4,453 s on 16 vCPUs (Intel Xeon).", "r²SCAN+rVV10 relaxation of the film alone, in VASP, 2 runs (105 atoms): 911 to 3,166 s each on 16 vCPUs (AMD EPYC).", "a search for the reaction's paths with the learned potential PET-MAD and D3(BJ), 2 runs (107 atoms): 5,190 to 5,776 s each on 8 vCPUs (Intel Xeon).", "r²SCAN+rVV10 search for the saddle and its two sides, in VASP, with the learned potential PET-MAD choosing the steps, 7 runs (107 atoms): 2,126 to 28,874 s each on 16 vCPUs (AMD EPYC, Intel Xeon).", "r²SCAN+rVV10 relaxation of the products, in VASP, with the learned potential PET-MAD choosing the steps, 7 runs (107 atoms): 774 to 4,066 s each on 16 vCPUs (AMD EPYC, Intel Xeon).", "single points in r²SCAN+rVV10, then rev-vdW-DF2, then r²SCAN, then PBE0-D3(BJ), in VASP, 17 runs (2 to 107 atoms): 162 to 14,060 s each on 16 vCPUs (AMD EPYC, Intel Xeon).", "r²SCAN+rVV10 vibrations of the reacting atoms, by finite differences, in VASP, 20 runs (105 to 107 atoms): 1,882 to 9,372 s each on 16 vCPUs (AMD EPYC, Intel Xeon).", "r²SCAN+rVV10 single points with no spin, opposed spins and as a triplet, in VASP, 10 runs (107 atoms): 2,079 to 4,906 s each on 16 vCPUs (AMD EPYC, Intel Xeon).", "r²SCAN+rVV10 relaxation of the film once the gas is taken out, in VASP, with the learned potential PET-MAD choosing the steps, 6 runs (105 atoms): 729 to 4,583 s each on 16 vCPUs (AMD EPYC, Intel Xeon).", "r²SCAN+rVV10 relaxation and vibrations of the free gas, in VASP (2 atoms): 198 s on 16 vCPUs (AMD EPYC)."]}